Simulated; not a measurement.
{"formula": "CoMn2O6", "space_group": "C2/m", "property": "band gap and magnetic moments under pressure", "method": {"name": "r²SCAN+U+rVV10 (U = 2.3 eV on Co and 1.7 eV on Mn), from cells of slightly less and more volume with the shape and atoms relaxed, at 0 K", "program": "dft", "known_error": "In our tests of r²SCAN on nine mostly stiff crystals without moments, the gap's dE/d ln V was on average 1.0 eV from the measured one and its dE/dP 7 meV per GPa, though a soft crystal's error per GPa can be many times that, and those tests say nothing of a magnet's slopes."}, "notes": ["Its molecules, chains or layers are only weakly bound to one another, so the modulus, and any slope per GPa, is rough.", "The remaining notes are on the crystal's structure and ground state.", "In our tests on oxides, the gap in r²SCAN with a U missed measured ones by 0.5 eV on average, and was about as often too wide as too narrow.", "r²SCAN+U+rVV10 can choose the wrong magnetic order, or give one to a crystal that really has none."], "structure": {"cell": {"a": 10.08, "b": 2.85, "c": 6.614, "beta": 102.86}, "sites": [["Co", "2a", 0, 0, 0], ["Mn", "4i", 0.3341, 0, 0.6686], ["O", "4i", 0.0381, 0, 0.2905], ["O", "4i", 0.294, 0, 0.3728], ["O", "4i", 0.3746, 0, 0.9621]], "relaxed_in": "r²SCAN+U+rVV10 (U = 2.3 eV on Co and 1.7 eV on Mn)", "starting_structure": "a calculated one from the Alexandria database"}, "values": {"gap_slope_with_pressure_meV_per_GPa": -68.9, "gap_slope_with_log_volume_eV": 2.9, "least_direct_gap_slope_with_log_volume_eV": 1.93, "log_moment_slope_with_log_volume": 0.15, "hydrostatic_bulk_modulus_GPa": 42.0}, "ground_state": {"method": "r²SCAN+U+rVV10", "program": "dft", "energy_above_hull_meV_per_atom": 122, "band_gap_eV": 1.41, "magnetic_order": "ferromagnetic"}, "notes_on_the_results": {"notes": ["With 2% less and more volume (steps of 0.02 in ln V), and the shape and atoms relaxed, in the same magnetic order, the pressure changes by +0.95 and −0.73 GPa, which is a bulk modulus of 42.0 GPa. Each 1% of volume changes a by 0.70%, b by 0.06% and c by 0.41%, and the angles too.", "The r²SCAN+U+rVV10 gap changes by −59 meV when squeezed and by +57 meV when stretched, so dE/d ln V is 2.90 eV and dE/dP is −68.9 meV per GPa.", "The least direct gap changes by −40 meV when squeezed and by +37 meV when stretched, so its dE/d ln V is 1.93 eV and its dE/dP is −45.9 meV per GPa.", "The integral of the spin density's size, which is 0.89 μB per atom, changes by −0.30% when squeezed and by +0.29% when stretched, so d ln m/d ln V is 0.15. The net moment doesn't change."]}, "run_times": {"this_property": ["r²SCAN+U+rVV10 relaxation in a fixed cell, 9 runs (9 atoms, 480 k-points, spin-polarised): from 15 s (1 step) to 60 s (4 steps) on 16 vCPUs (Intel Xeon), summing to 5.1 min.", "r²SCAN+U+rVV10 single point with band energies, 3 runs (9 atoms, 480 k-points, spin-polarised): from 13 s (bands at 89 k-points) to 21 s (bands at 90 k-points) on 16 vCPUs (Intel Xeon), summing to 51 s.", "Together these used 95 vCPU-minutes."]}}